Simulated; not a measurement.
{"formula": "Zn2TaN3", "space_group": "Cmc2_1", "property": "point defect", "of": {"defect": "N on Zn's site"}, "method": {"name": "HSE06 supercell at one k-point, with the atoms held where r²SCAN left them after a search in PBEsol, and corrected for its size", "program": "VASP 6.6.1, with our DFT code for the band gap and the permittivities, and pydefect 0.10.1 for the correction", "known_error": "This sort of defect wasn't checked systematically, but donors' levels deeper than 0.1 eV were 0.3 eV from measured ones on average, and anion vacancies' 0.5 eV."}, "notes": ["Charges from +3 to −3 were calculated, in a supercell of 72 atoms whose images lie 9.8 Å apart. There, at one mean-value k-point, away from Γ, VASP relaxed 23 defect structures with PBEsol, and then, with r²SCAN, the best at each charge that the defect held. A relaxation stops, often at its first step in the second functional, once it is predicted to gain under 4 meV more in the first or 8 meV in the second, and that gain is counted. One that runs out of steps may have up to 50 meV left. The size correction (after Kumagai and Oba) uses a static permittivity of 11.3 to 12.6 by axis.", "Only the nearest neighbours are listed, so longer bonds may be left out.", "The remaining notes are on the crystal's structure and ground state.", "The gap in r²SCAN is typically 20 to 30% too narrow, by our tests."], "caution": "Some of these results are doubtful; see the notes after them.", "values": {"host_band_gap_eV": 3.5, "stable_charges": [3, 1, -1, -2, -3], "further_charges_may_be_stable": true, "transition_levels": [{"charges": "+3/+1", "above_valence_band_eV": 0.88, "below_conduction_band_eV": 2.62}, {"charges": "+1/-1", "above_valence_band_eV": 1.78, "below_conduction_band_eV": 1.72}, {"charges": "-1/-2", "above_valence_band_eV": 2.53, "below_conduction_band_eV": 0.96}, {"charges": "-2/-3", "above_valence_band_eV": 3.44, "below_conduction_band_eV": 0.05}]}, "structure": {"cell": {"a": 9.798, "b": 5.733, "c": 5.376}, "sites": [["Zn", "8b", 0.1721, 0.1616, 0], ["Ta", "4a", 0, 0.3298, 0.4902], ["N", "4a", 0, 0.3462, 0.8588], ["N", "8b", 0.1596, 0.1699, 0.3776]], "relaxed_in": "r²SCAN", "starting_structure": "a calculated one from the Materials Project"}, "ground_state": {"method": "r²SCAN", "program": "our DFT code", "energy_above_hull_meV_per_atom": 0, "magnetic_order": "none"}, "notes_on_the_results": {"notes": ["VASP then ran HSE06 on seven of the defect's structures and on the perfect cell, with the atoms held. Those are the states that were stable in r²SCAN or might become so, and the hybrid hasn't tested any other charge. The valence-band top is the perfect cell's highest level, moved by r²SCAN's step from its k-point to the true top, and the gap of 3.5 eV is HSE06's by our DFT code. These values leave out spin–orbit coupling, which narrows the ground state's gap by 0.04 eV.", "As the Fermi level rises through the gap, the defect's charge goes from +3 to +1, then −1, then −2, then −3. (+3/+1) lies 0.88 eV above the valence-band top and 2.62 eV below the conduction-band bottom. It takes more than one electron at once, but there the charge +2 lies 0.01 eV higher, so near that a negative U isn't shown. (+1/−1) lies 1.78 eV above the valence-band top and 1.72 eV below the conduction-band bottom. It takes more than one electron at once, but there the charge 0 lies 0.07 eV higher, so near that a negative U isn't shown. (−1/−2) lies 2.53 eV above the valence-band top and 0.96 eV below the conduction-band bottom. (−2/−3) lies 3.44 eV above the valence-band top and 0.05 eV below the conduction-band bottom.", "Counting from the valence-band top, the study from r²SCAN's energies, in the same gap, has (+3/+1) at 0.81 eV; (+1/−1) at 1.71 eV; (−1/−2) at 2.48 eV; (−2/−3) at 3.35 eV.", "At a charge of +3, it has 3 N at 1.33 to 1.40 Å, where Zn had 4 N at 2.01 to 2.13 Å (of which 1 N is now 2.89 Å away), and lies 0.6 Å off the site, and 2 N atoms have moved 0.6 to 0.7 Å towards the defect's site. At a charge of +1, it has 2 N at 1.31 to 1.36 Å, where Zn had 4 N at 2.01 to 2.13 Å (of which 2 N are now 2.85 to 3.41 Å away), and lies 1.3 Å off the site. At a charge of −1, it has 1 N at 1.27 Å, where Zn had 4 N at 2.01 to 2.13 Å (of which 3 N are now 2.72 to 3.21 Å away), and lies 1.2 Å off the site. At a charge of −2, with one unpaired electron and 56% of the atoms' spin on one N, it has 1 N at 1.39 Å, where Zn had 4 N at 2.01 to 2.13 Å (of which 3 N are now 2.78 to 3.27 Å away), and lies 1.3 Å off the site. At a charge of −3, it has 1 N at 1.49 Å, where Zn had 4 N at 2.01 to 2.13 Å (of which 3 N are now 2.81 to 3.58 Å away), and lies 1.5 Å off the site.", "At a charge of +1, HSE06 leaves a force of 1.9 eV/Å, net of any in the perfect cell, on an atom, so that state might gain up to some tenths of an eV by relaxing.", "That near the conduction-band bottom, and at so high a charge, (−2/−3) may not lie in the gap at all, given the error of the correction for the cell's size. Not every starting structure settled in the search for a distortion that traps a hole at a charge of −1, so a lower state at a charge of 0 may have been missed.", "HSE06 often makes so wide a gap too narrow, by a few tenths of an eV or, in the widest, by over 2 eV, so levels may lie further from one edge or both than is given, and one just inside the true gap may be missed."]}, "run_times": {"this_property": ["Our DFT code, r²SCAN single point (12 atoms, 72 k-points): 10 s on 4 vCPUs (AMD EPYC).", "Our DFT code, HSE06 single point with band energies (12 atoms, 64 k-points, bands at 2 k-points): 38 s on 16 vCPUs (AMD EPYC).", "Our DFT code, r²SCAN single point with band energies (12 atoms, 126 k-points, bands at 4 k-points): 13 s on 4 vCPUs (AMD EPYC).", "Our DFT code, r²SCAN DFPT Γ-point phonons, permittivity and Born charges with their ground state (12 atoms, 90 k-points, further k-points of its own for the field's response): 39 s on 16 vCPUs (Intel Xeon).", "pydefect, finite-size charge corrections, 40 runs: 2 to 3 s each on 4 vCPUs, summing to 97 s.", "Its runs, timed or not, include those on the perfect crystal, and the semilocal search for the defect's structures."]}}